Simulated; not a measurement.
{"formula": "Rb4TlAc3O8", "space_group": "R-3m", "property": "orbital make-up of the electronic states", "method": {"name": "r²SCAN, with Löwdin's projections of the states", "program": "our DFT code", "known_error": "In our tests on 61 crystals, our DFT code and VASP agreed within 0.05 eV on a centre and 1 point on a share nine times in ten, but another choice of orbitals often changes a share by 10 to 60% of itself, and typically moves a centre by 0.1 eV, or by 0.3 for an early metal's d and 0.7 for a metal's p."}, "notes": ["Our DFT code projects the states on free atoms' orbitals, made orthogonal by Löwdin's method, and our own script averages over energy, so counts and shares are approximate.", "A shell's centre is the mean energy of the middle 80% of its filled states, over all its element's atoms, and its marks are the means around their 10% and 90% points. Its count includes its share of the bonds, so a formally empty shell has one too.", "What a shell has below the lowest energy that is counted, as in the 2s bands of N, O and F, is left out, so its count can be short.", "Energies are from the valence-band top, and states are counted down to −12 eV, or −17 for Rb 4p and Tl 6s. A shell may have gaps between its marks, so its centre is a mean and needn't be a level. Weight in a distant band can pull a mark far out, and the centre too.", "The shares of the highest filled and the lowest empty state are means over any states that are degenerate with them. Those within 0.3 eV can differ, since a flatter band nearby can outweigh that state.", "The rest of the states lies in shells that aren't named, such as most elements' outer s, or in no orbital, as between the atoms. Most metals' empty p shells aren't projected on, so their neighbours' counts and shares take in part of that weight.", "The d shell of Ac is wide enough to take in part of the neighbours' states, so its weight in the filled states can be too high.", "The f shell of Ac is empty in the free atom, so its count is mixed in from other states, and its weight in the filled states depends much on the projection.", "These states are calculated without spin–orbit coupling, which would split Rb 4p and Tl 6p.", "The remaining notes are on the crystal's structure and ground state.", "The gap in r²SCAN is typically 20 to 30% too narrow, by our tests.", "With spin–orbit coupling a gap in r²SCAN is usually too narrow, so it needn't be nearer the real one than the gap without."], "values": {"filled_shells": {"Rb 4p": {"electrons_per_atom": 5.9, "centre_eV": -10.24, "lower_mark_eV": -11.0, "upper_mark_eV": -9.8}, "Tl 6s": {"electrons_per_atom": 0.9, "centre_eV": -4.83, "lower_mark_eV": -4.9, "upper_mark_eV": -4.8}, "Tl 6p": {"electrons_per_atom": 0.7, "centre_eV": -2.03, "lower_mark_eV": -2.6, "upper_mark_eV": -1.1}, "Ac 6d": {"electrons_per_atom": 1.2, "centre_eV": -1.71, "lower_mark_eV": -5.0, "upper_mark_eV": -0.6}, "Ac 5f": {"electrons_per_atom": 0.5, "centre_eV": -1.29, "lower_mark_eV": -6.4, "upper_mark_eV": -0.4}, "O 2p": {"electrons_per_atom": 4.9, "centre_eV": -1.12, "lower_mark_eV": -2.3, "upper_mark_eV": -0.3}}, "shares_within_0.3_eV_of_the_valence_band_top_percent": {"O 2p": 87, "Ac 5f": 2, "Ac 6d": 2, "the rest": 9}, "shares_within_0.3_eV_of_the_conduction_band_bottom_percent": {"Tl 6s": 32, "O 2p": 24, "Ac 6d": 13, "the rest": 30}, "shares_of_the_highest_filled_state_percent": {"O 2p": 89, "Ac 5f": 1, "the rest": 10}, "shares_of_the_lowest_empty_state_percent": {"Tl 6s": 31, "O 2p": 19, "Ac 6d": 15, "the rest": 35}}, "structure": {"cell": {"a": 7.552, "c": 19.744}, "sites": [["Rb", "3a", 0, 0, 0], ["Rb", "9e", 0.5, 0, 0], ["Tl", "3b", 0, 0, 0.5], ["Ac", "9d", 0.5, 0, 0.5], ["O", "6c", 0, 0, 0.2287], ["O", "18h", 0.1613, 0.8387, 0.5638]], "relaxed_in": "r²SCAN", "starting_structure": "a calculated one from the Alexandria database"}, "ground_state": {"method": "r²SCAN", "program": "our DFT code", "energy_above_hull_meV_per_atom": 52, "magnetic_order": "none"}, "notes_on_the_results": {"notes": ["The highest energy at which Rb 4p holds most of the states is −9.71 eV, and the next band begins 4.70 eV above that.", "The remaining notes are on the crystal's structure and ground state.", "The crystal's relaxation began in space group C2/m with 16 atoms in the primitive cell, and ended within 0.03 Å of the higher symmetry of space group R-3m."]}, "run_times": {"this_property": ["Our DFT code, r²SCAN single point with density of states (16 atoms, 5×5×5 k-mesh, 10×10×10 k-mesh for the density of states): 1.7 min on 16 vCPUs (Intel Xeon)."]}}